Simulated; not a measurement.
{"formula": "Mn(BH4)2", "space_group": "P-4n2", "property": "magnetocrystalline anisotropy and orbital moments", "method": {"name": "r²SCAN with spin–orbit coupling, in the projected form, by second variation, without the spins' canting", "program": "dft", "known_error": "On insulators with first-row d³ or high-spin d⁵ ions in our tests, it missed the measured anisotropy by up to 0.35 meV per magnetic atom. On eight of those in the DFT code, second variation missed by up to 0.13 meV, which was half of that crystal's measured value, and gave the wrong sign for one with a tiny anisotropy. r²SCAN has no unique form for spins that can tilt. On 60 random magnets with small cells, in the DFT code but with older PAW data and coarser k-meshes, the spin–orbit part in its multicollinear form, which we trust less, differed from the projected form's by a median of 21%, and had the other sign for 6."}, "notes": ["In the calculated order, spins are opposed in all of the Mn–Mn pairs at 4.91 Å and in none at 5.55 Å. The real crystal's pattern can be another.", "The anisotropy is for 0 K, and includes the dipolar energy.", "The remaining notes are on the crystal's structure and ground state.", "The measured crystal that matches it was made under high pressure, and may be only metastable at normal pressure.", "A real form can lie above another if it is made at high pressure or temperature. DFT can also misrank two forms, as r²SCAN puts rutile above anatase, and hcp Co above bcc.", "r²SCAN can choose the wrong magnetic order, or give one to a crystal that really has none."], "caution": "Some of these results are doubtful; see the notes after them.", "values": {"anisotropy_constant_MJ_per_m3": -0.026, "anisotropy_energy_meV_per_magnetic_atom": -0.015, "easy_plane_at_right_angles_to": "c", "direction_is_clear_of_the_known_error": false}, "structure": {"cell": {"a": 5.552, "c": 5.908}, "sites": [["Mn", "2a", 0, 0, 0], ["B", "4f", 0.2503, 0.2497, 0.25], ["H", "8i", 0.0356, 0.2188, 0.2848], ["H", "8i", 0.1411, 0.6714, 0.9149]], "relaxed_in": "r²SCAN", "starting_structure": "a measured one from the Crystallography Open Database"}, "ground_state": {"method": "r²SCAN", "program": "dft", "energy_above_hull_meV_per_atom": 6, "magnetic_order": "antiferromagnetic"}, "notes_on_the_results": {"notes": ["Spin–orbit coupling is added to the collinear state by second variation. In r²SCAN the spin moments within atomic spheres are Mn ±4.00 μB. Without spin–orbit coupling, and on a rough k-mesh, the gap is about 3.6 eV.", "The spins come out lying in the plane at right angles to c. Along c they cost 0.0149 meV per magnetic atom more, so K = −0.0263 MJ/m³, to within about 0.0005 from the k-points and their smearing. K is less than semilocal functionals usually miss by in an insulator, so which direction is easier isn't settled.", "In meV per magnetic atom, the energy along a less that along c is made of −0.0064 from spin–orbit coupling in second variation and −0.0085 from the dipolar fields between the atoms (without a sample's shape). Half the change in each element's spin–orbit energy is Mn −0.0061, B −0.0001, H +0.0000. That splits what two elements cause together equally between them, and would add up to the first part if second order were exact.", "Orbital moments projected on orthogonalised (Löwdin) atomic orbitals are all under 0.002 μB.", "The dipolar part is summed over the spin density of the run without spin–orbit coupling. It leaves out each atom's field on itself, taking an atom to be all the points that lie nearest to it. With touching spheres as the atoms, it would be −0.0091 meV per magnetic atom, in place of −0.0085.", "In its projected form, r²SCAN sees the spin density only along the direction that is being tested, so a tilt of the spins away from that direction has no exchange field. Symmetry lets the spins cant when they lie along some of these directions. The projected form leaves out the energy of that canting, which can exceed the whole anisotropy, and reverse its sign. Second variation in the multicollinear form, which includes canting but can also give an ion a false anisotropy, above all one of spin ½, would make the whole energy along a less that along c −0.0287 meV per magnetic atom, in place of −0.0149.", "The finest k-mesh has 432 points, with a smearing of 0.05 eV. The directions are compared by their free energies at that smearing. The PAW data and the cutoff, of 561 eV, are the defaults of the DFT code.", "The remaining notes are on the crystal's structure and ground state.", "The crystal lies 6 meV per atom above another structure of this formula, one from the Materials Project in space group I4_1/acd.", "Without a U, the gap in r²SCAN of a compound with moments on an open d shell can be several times too narrow."]}, "run_times": {"this_property": ["r²SCAN single point (22 atoms, 54 k-points, spin-polarised): 19 s on 4 vCPUs (Intel Xeon).", "NumPy and SciPy, dipolar sum over the spin density: 25 s on 4 vCPUs (Intel Xeon).", "r²SCAN single point with force-theorem magnetic anisotropy, continued from the converged state, 2 runs (22 atoms, 54 k-points, 432-point k-mesh for the non-self-consistent bands, spin-polarised): 2.2 to 3.0 min each on 4 vCPUs (Intel Xeon).", "Together these used 24 vCPU-minutes."]}}